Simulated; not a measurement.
{"formula": "AuZnGa", "space_group": "F-43m", "property": "orbital make-up of the electronic states", "method": {"name": "r²SCAN, with Löwdin's projections of the states", "program": "our DFT code", "known_error": "In our tests on 61 crystals, our DFT code and VASP agreed within 0.05 eV on a centre and 1 point on a share nine times in ten, but another choice of orbitals often changes a share by 10 to 60% of itself, and typically moves a centre by 0.1 eV, or by 0.3 for an early metal's d and 0.7 for a metal's p."}, "notes": ["Our DFT code projects the states on free atoms' orbitals, made orthogonal by Löwdin's method, and our own script averages over energy, so counts and shares are approximate.", "A shell's centre is the mean energy of the middle 80% of its filled states, over all its element's atoms, and its marks are the means around their 10% and 90% points. Its count includes its share of the bonds, so a formally empty shell has one too.", "In our tests against measurement (in arXiv:1505.05245 and arXiv:2007.11150), r²SCAN put the d states of Zn and Cd 1.6 to 3.2 eV too high.", "Energies are from the Fermi level, and states are counted down to −12 eV, or −17 for Zn 3d, Ga 4s and Ga 4p. A shell may have gaps between its marks, so its centre is a mean and needn't be a level. Weight in a distant band can pull a mark far out, and the centre too.", "Densities of states are of both spins, and are converged to about 5%, except beside narrow peaks and in dips. Those at the Fermi level are averaged over about 0.1 eV, so beside a steep edge they take in its tail.", "The rest of the states lies in shells that aren't named, such as most elements' outer s, or in no orbital, as between the atoms. Most metals' empty p shells aren't projected on, so their neighbours' counts and shares take in part of that weight.", "These states are calculated without spin–orbit coupling, which would split Au 5d."], "structure": {"cell": {"a": 6.039}, "sites": [["Au", "4a", 0, 0, 0], ["Zn", "4c", 0.25, 0.25, 0.25], ["Ga", "4d", 0.75, 0.75, 0.75]], "relaxed_in": "r²SCAN", "starting_structure": "a calculated one from the Open Quantum Materials Database"}, "values": {"filled_shells": {"Au 5d": {"electrons_per_atom": 9.6, "centre_eV": -5.47, "lower_mark_eV": -7.1, "upper_mark_eV": -4.3}, "Zn 3d": {"electrons_per_atom": 10.0, "centre_eV": -7.5, "lower_mark_eV": -7.8, "upper_mark_eV": -6.4}, "Ga 4s": {"electrons_per_atom": 1.5, "centre_eV": -6.24, "lower_mark_eV": -9.2, "upper_mark_eV": -1.4}, "Ga 4p": {"electrons_per_atom": 2.6, "centre_eV": -3.38, "lower_mark_eV": -7.5, "upper_mark_eV": -0.5}}, "states_at_the_fermi_level_per_eV_per_atom": 0.32, "mean_states_per_eV_per_atom_in_ranges_from_the_fermi_level": {"−1.5 to 0 eV": 0.35, "−0.3 to 0 eV": 0.33, "0 to 0.3 eV": 0.32, "0 to 1.5 eV": 0.28}, "shares_at_the_fermi_level_percent": {"Ga 4p": 55, "Ga 4s": 9, "Au 5d": 9, "Zn 3d": 1, "the rest": 26}, "states_at_the_fermi_level_per_eV_per_atom_of_its_element": {"Au 5d": 0.083, "Zn 3d": 0.009, "Ga 4s": 0.09, "Ga 4p": 0.53}}, "ground_state": {"method": "r²SCAN", "program": "our DFT code", "energy_above_hull_meV_per_atom": 0, "magnetic_order": "none"}, "notes_on_the_results": {"notes": ["Within 1.5 eV of the Fermi level the density of states, per eV and atom and averaged over about 0.1 eV, is highest (0.38) at −1.20 eV. Within 1.5 eV of the Fermi level it is lowest (0.25) at +1.45 eV."]}, "run_times": {"this_property": ["Our DFT code, r²SCAN single point with density of states (3 atoms, 10×10×10 k-mesh, 19×19×19 k-mesh for the density of states): 13 s on 4 vCPUs (AMD EPYC)."]}}